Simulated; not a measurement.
{"material": "amorphous SiO₂/largely crystalline HfO₂ with an oxide layer of 75% Gd and 25% Ca", "family": "dipole layers between amorphous silica and largely crystalline hafnia", "design": {"dopant": "Gd", "codopant": "Ca", "share": 25}, "added_cations_1e14_per_cm2": {"Ca": 1.81, "Gd": 5.44}, "method": "Learned potentials made this structure. NEP89 quenched the two films, and PET-MAD relaxed them, and then, with every mass set to 25 u, melted the middle of the stack at 5000 K, held it at 3200 K for 4.5 ps, cooled it to 1400 K in 9 ps and then to 100 K, and relaxed it. r²SCAN in VASP at 420 eV (PAW, Γ point, dipole correction) then relaxed it for up to 12 steps, towards 0.12 eV/Å. Atoms tagged 0 stayed where the potentials put them, and those tagged 2 moved as one body. A threshold shift is the vacuum step of a blank, which is the same stack with a layer of HfO₂, less this stack's. The learned potential is poor for open 4f shells, so it melted Y in place of Gd, and only the DFT relaxation tells the two apart. There Gd is trivalent, with its 4f electrons held in the core, so their levels are left out of the gap. Our DFT code has no PAW file of Eu, Gd or Yb with 4f in the core, so VASP calculated these cells. The undoped ones are our DFT code's.", "check_against_measurements": "This method missed its check: for six elements, differences between mean shifts were 0.32 V off, where 0.25 was allowed and predicting no change gives 0.44. That supports a large change's direction, and not its size. The other quantities are unchecked. No measured shift was compared for Ca. Measured with Gd alone, in other stacks: about −0.35 V from a cap of unknown dose, though +0.11 V without the gate's silicon overlayer (Caraveo-Frescas et al., Applied Physics Letters, 2012).", "limits": "There is no silicon channel, gate metal or fixed charge, and the layer was put at the interface by hand. The potentials have no explicit long-range electrostatics. PET-MAD's energies favour large dipoles more than r²SCAN's do, so it probably exaggerates differences between layers. The slab's free faces can set its gap. The melt's height is fixed by an assumed volume for each oxide, which the added thickness mostly repeats.", "note": "This is one small glass. Its step scatters from glass to glass by 0.6 to 1.2 V, depending on the layer, so only the mean of many is a prediction. A state's shares are of its weight inside VASP's PAW spheres, and another division would give other shares.", "zero_of_the_shifts": "The blank only adds HfO₂ to HfO₂, which should shift nothing, yet its vacuum step lies 0.26 ± 0.05 V from that of the stack with no layer, for an unknown cause. So the zero of these shifts is unsure by about that much, and those from the blank were mostly more negative than the measured ones.", "threshold_shift_of_all_cells_V": {"mean": -0.67, "standard_error": 0.079, "cells": 127, "mean_from_the_stack_with_no_layer": -0.409}, "r2SCAN": {"vacuum_step_hafnia_less_silica_eV": -0.734, "slab_gap_eV": 4.241, "highest_filled_state_shares": {"O": 0.92, "Si": 0.0, "Hf": 0.06, "Gd": 0.01, "Ca": 0.0}, "lowest_empty_state_shares": {"O": 0.14, "Si": 0.0, "Hf": 0.84, "Gd": 0.02, "Ca": 0.0}, "threshold_shift_V": -0.04, "largest_force_left_eV_per_angstrom": 0.981, "dopants": {"Ca": {"effective_coordination_number": 3.91, "oxygen_bond_angstrom": 2.389, "share_of_its_oxygens_on_Si": 0.38, "share_of_its_oxygens_on_Hf": 0.75}, "Gd": {"effective_coordination_number": 5.39, "oxygen_bond_angstrom": 2.287, "share_of_its_oxygens_on_Si": 0.17, "share_of_its_oxygens_on_Hf": 0.83}}, "Si_O_Si_bridges": 45, "oxygens_on_one_Si": 6, "O_O_bonds": 0}, "structure_from_the_learned_potentials": {"cell_angstrom": [10.5, 10.5, 29.0], "elements": "O O O O O O Si O O O O Si O Si O O O O O O Si Si O O O Si O O Si Si O O Si O O O Si Si O O O Si O Si O Si O O O O O Si Si Si O O Si Si O Si O Si O Si O O O Si O O O Si O O O Hf O O O Hf Hf Hf O O O Hf Hf O O O O O O O O O O O Hf O O Hf O Hf O Hf O O Hf Hf O O Hf O O Hf Hf Hf O O O O O Hf Hf Hf O O O O O O Hf O O O Hf Hf O O Hf Hf O O O O Gd Gd Gd O Gd O Gd Ca O Gd O Ca O O O O O", "tags": "1000110101101101010001000110101111010011010010111001100011011011001000101211222212112122121222211111122121122121211221122221211112122112111222121111111111111111111", "positions_angstrom": [[10.315, 5.818, 12.993], [0.661, 9.747, 8.114], [6.392, 0.08, 5.85], [7.056, 6.276, 7.739], [7.698, 5.737, 13.813], [6.551, 4.45, 9.585], [3.548, 4.322, 8.361], [9.943, 2.13, 11.504], [1.014, 5.761, 5.492], [2.212, 8.387, 10.014], [9.317, 6.557, 18.056], [2.032, 4.522, 5.79], [4.26, 8.148, 11.761], [6.86, 9.941, 9.776], [0.21, 8.219, 5.996], [8.534, 2.333, 9.408], [8.786, 9.761, 6.839], [3.99, 5.104, 9.724], [6.623, 9.384, 8.264], [3.448, 2.837, 9.009], [7.683, 5.137, 8.67], [5.795, 1.601, 11.64], [4.848, 4.446, 7.392], [6.923, 8.059, 5.914], [3.56, 4.6, 5.139], [10.108, 6.537, 9.465], [2.23, 6.507, 12.128], [0.083, 6.417, 7.903], [1.754, 9.812, 9.342], [8.781, 2.547, 7.864], [7.17, 8.69, 10.782], [1.189, 1.114, 12.986], [0.837, 10.27, 12.092], [6.236, 4.48, 16.812], [0.452, 0.403, 5.736], [1.286, 3.85, 12.261], [10.4, 6.648, 6.293], [6.131, 1.59, 6.417], [0.609, 5.679, 10.392], [8.491, 7.468, 12.161], [1.228, 3.154, 5.342], [1.002, 5.453, 11.962], [7.602, 1.926, 6.976], [0.953, 1.858, 6.303], [9.835, 8.083, 9.995], [5.069, 4.354, 5.785], [8.677, 5.846, 9.704], [5.79, 0.476, 10.379], [5.09, 2.943, 11.095], [2.431, 1.623, 6.912], [10.278, 2.245, 7.357], [0.376, 2.566, 12.766], [8.646, 1.565, 10.787], [3.51, 1.493, 8.104], [5.62, 2.829, 5.465], [5.017, 1.381, 7.57], [8.99, 6.621, 13.477], [5.276, 4.5, 10.618], [8.871, 6.285, 5.806], [2.704, 7.996, 11.578], [1.054, 0.157, 10.532], [7.275, 6.494, 6.148], [9.352, 7.808, 14.5], [8.877, 8.714, 11.164], [2.263, 4.556, 7.402], [8.531, 4.134, 7.732], [8.44, 0.01, 10.142], [10.399, 9.663, 6.669], [6.222, 5.468, 5.393], [3.064, 0.186, 8.914], [9.757, 9.736, 12.156], [7.186, 9.444, 6.729], [9.092, 4.03, 17.475], [4.107, 10.163, 23.849], [4.078, 9.059, 19.836], [9.628, 2.495, 16.106], [9.343, 2.517, 21.848], [7.603, 7.723, 23.804], [7.609, 10.166, 23.852], [5.854, 3.764, 23.432], [5.817, 2.555, 19.706], [7.606, 1.106, 22.326], [7.798, 2.136, 15.389], [4.154, 6.545, 20.281], [4.104, 2.47, 23.799], [9.276, 7.98, 16.448], [4.109, 6.35, 22.326], [9.356, 10.486, 22.038], [3.751, 3.74, 16.011], [4.103, 4.914, 23.857], [9.168, 1.348, 17.996], [2.349, 2.51, 21.846], [0.609, 4.91, 23.861], [9.351, 7.764, 21.846], [5.858, 10.487, 22.034], [4.074, 1.352, 20.188], [4.332, 6.836, 15.942], [7.439, 1.84, 11.81], [2.408, 2.748, 19.723], [4.105, 3.762, 19.018], [0.863, 3.918, 19.405], [5.858, 9.016, 23.424], [5.852, 2.514, 21.843], [7.551, 5.404, 18.061], [7.604, 4.915, 23.861], [0.583, 0.292, 18.185], [0.964, 3.516, 16.422], [0.599, 2.468, 23.802], [9.353, 3.765, 23.436], [5.789, 7.85, 19.704], [5.858, 5.235, 22.042], [2.688, 6.404, 17.993], [7.606, 6.354, 22.331], [7.245, 3.927, 19.458], [10.15, 2.849, 14.144], [2.36, 9.012, 23.424], [0.61, 6.348, 22.329], [4.362, 5.086, 17.273], [0.651, 1.261, 20.042], [2.365, 7.759, 21.839], [7.598, 2.472, 23.804], [4.113, 7.721, 23.797], [9.357, 5.238, 22.049], [2.539, 7.594, 19.702], [4.106, 1.101, 22.324], [7.504, 0.044, 18.214], [0.724, 6.822, 20.16], [7.514, 1.364, 20.136], [9.736, 9.296, 18.106], [0.614, 7.718, 23.796], [2.006, 9.221, 18.378], [2.358, 5.232, 22.039], [9.357, 9.017, 23.429], [0.672, 7.26, 16.338], [3.471, 10.26, 16.392], [0.607, 10.159, 23.855], [6.028, 7.945, 16.193], [4.021, 10.474, 18.347], [1.83, 9.066, 12.529], [2.354, 10.484, 22.035], [0.605, 1.1, 22.329], [2.355, 3.764, 23.432], [7.722, 9.533, 16.432], [5.859, 7.763, 21.839], [6.084, 8.576, 14.345], [7.52, 6.556, 20.123], [9.269, 2.873, 19.605], [2.579, 8.13, 16.328], [2.469, 2.017, 15.89], [0.504, 0.869, 16.268], [0.63, 5.29, 17.626], [2.456, 1.498, 18.104], [6.106, 7.342, 12.485], [6.874, 0.277, 14.477], [5.776, 1.199, 18.152], [9.278, 7.887, 19.745], [5.351, 1.178, 13.094], [6.62, 3.923, 14.632], [5.559, 9.13, 17.818], [5.769, 6.549, 18.173], [7.619, 6.806, 16.368], [7.419, 9.169, 19.615], [5.533, 5.37, 11.916]]}, "structure_after_r2SCAN": {"cell_angstrom": [10.5, 10.5, 29.0], "elements": "O O O O O O Si O O O O Si O Si O O O O O O Si Si O O O Si O O Si Si O O Si O O O Si Si O O O Si O Si O Si O O O O O Si Si Si O O Si Si O Si O Si O Si O O O Si O O O Si O O O Hf O O O Hf Hf Hf O O O Hf Hf O O O O O O O O O O O Hf O O Hf O Hf O Hf O O Hf Hf O O Hf O O Hf Hf Hf O O O O O Hf Hf Hf O O O O O O Hf O O O Hf Hf O O Hf Hf O O O O Gd Gd Gd O Gd O Gd Ca O Gd O Ca O O O O O", "tags": "1000110101101101010001000110101111010011010010111001100011011011001000101211222212112122121222211111122121122121211221122221211112122112111222121111111111111111111", "positions_angstrom": [[10.26, 5.225, 12.452], [0.661, 9.747, 8.114], [6.392, 0.08, 5.85], [7.056, 6.276, 7.739], [7.962, 5.501, 13.883], [6.547, 4.414, 9.557], [3.548, 4.322, 8.361], [9.996, 1.974, 11.466], [1.014, 5.761, 5.492], [2.368, 8.316, 9.905], [10.73, 5.905, 17.684], [2.032, 4.522, 5.79], [4.273, 7.956, 11.818], [7.001, 9.894, 9.784], [0.21, 8.219, 5.996], [8.626, 2.551, 9.447], [8.786, 9.761, 6.839], [4.013, 5.042, 9.757], [6.623, 9.384, 8.264], [3.448, 2.837, 9.009], [7.683, 5.137, 8.67], [5.862, 1.463, 11.737], [4.848, 4.446, 7.392], [6.923, 8.059, 5.914], [3.56, 4.6, 5.139], [10.209, 6.317, 9.448], [2.18, 6.311, 11.867], [0.083, 6.417, 7.903], [1.803, 9.738, 9.304], [8.781, 2.547, 7.864], [7.482, 8.619, 10.693], [1.226, 0.901, 12.933], [0.852, 10.064, 12.05], [7.537, 3.721, 16.618], [0.452, 0.403, 5.736], [1.537, 3.553, 12.063], [10.4, 6.648, 6.293], [6.131, 1.59, 6.417], [0.761, 5.254, 10.063], [8.571, 7.169, 12.17], [1.228, 3.154, 5.342], [1.148, 5.094, 11.642], [7.602, 1.926, 6.976], [0.953, 1.858, 6.303], [10.135, 7.794, 10.172], [5.069, 4.354, 5.785], [8.703, 5.819, 9.706], [5.875, 0.219, 10.602], [5.121, 2.729, 11.039], [2.431, 1.623, 6.912], [10.278, 2.245, 7.357], [0.528, 2.387, 12.637], [8.648, 1.614, 10.722], [3.51, 1.493, 8.104], [5.62, 2.829, 5.465], [5.017, 1.381, 7.57], [9.285, 6.192, 13.283], [5.287, 4.324, 10.609], [8.871, 6.285, 5.806], [2.736, 7.821, 11.474], [1.059, -0.004, 10.515], [7.275, 6.494, 6.148], [10.201, 7.194, 14.123], [9.05, 8.363, 11.237], [2.263, 4.556, 7.402], [8.531, 4.134, 7.732], [8.407, 0.205, 9.916], [10.399, 9.663, 6.669], [6.222, 5.468, 5.393], [3.064, 0.186, 8.914], [9.767, 9.553, 12.101], [7.186, 9.444, 6.729], [10.35, 3.355, 17.107], [5.399, 9.507, 23.405], [5.349, 8.448, 19.499], [10.74, 1.821, 15.814], [10.636, 1.86, 21.404], [8.896, 7.067, 23.36], [8.902, 9.509, 23.408], [7.147, 3.108, 22.988], [7.149, 1.833, 19.27], [8.898, 0.449, 21.883], [8.887, 1.041, 15.592], [5.421, 5.898, 19.835], [5.397, 1.814, 23.355], [10.564, 7.306, 16.056], [5.402, 5.694, 21.882], [10.649, 9.83, 21.594], [5.042, 3.043, 15.761], [5.396, 4.257, 23.413], [10.575, 0.758, 17.686], [3.642, 1.854, 21.403], [1.902, 4.254, 23.418], [10.644, 7.108, 21.402], [7.151, 9.831, 21.591], [5.376, 0.675, 19.751], [5.582, 5.925, 15.54], [7.484, 1.838, 11.834], [3.721, 2.07, 19.311], [5.413, 3.09, 18.699], [2.233, 3.237, 18.81], [7.151, 8.359, 22.98], [7.144, 1.857, 21.4], [8.882, 4.769, 17.776], [8.897, 4.258, 23.417], [1.918, -0.298, 17.727], [2.046, 2.889, 15.617], [1.892, 1.812, 23.358], [10.646, 3.108, 22.992], [7.008, 7.232, 19.246], [7.15, 4.578, 21.598], [3.955, 5.763, 17.583], [8.899, 5.697, 21.888], [8.538, 3.256, 19.139], [10.241, 2.732, 13.992], [3.652, 8.356, 22.981], [1.902, 5.691, 21.885], [5.654, 4.388, 17.005], [1.983, 0.602, 19.659], [3.658, 7.103, 21.396], [8.891, 1.815, 23.361], [5.406, 7.064, 23.353], [10.65, 4.582, 21.606], [3.81, 6.955, 19.274], [5.398, 0.445, 21.88], [8.91, -0.476, 17.544], [2.012, 6.23, 19.768], [8.802, 0.683, 19.684], [10.976, 8.739, 17.57], [1.907, 7.062, 23.352], [3.298, 8.607, 17.941], [3.65, 4.576, 21.595], [10.65, 8.36, 22.986], [1.983, 6.704, 15.774], [4.736, 9.921, 15.907], [1.9, 9.503, 23.411], [7.274, 7.009, 15.799], [5.233, 9.83, 17.971], [1.849, 8.858, 12.418], [3.647, 9.828, 21.592], [1.898, 0.444, 21.885], [3.648, 3.107, 22.988], [8.748, 8.653, 16.089], [7.151, 7.106, 21.396], [6.577, 8.109, 14.234], [8.809, 5.944, 19.681], [10.622, 2.294, 19.25], [4.024, 7.508, 15.916], [3.744, 1.412, 15.233], [1.718, 0.284, 15.845], [1.965, 4.61, 17.002], [3.707, 0.873, 17.68], [6.187, 7.083, 12.376], [6.763, -0.239, 14.899], [7.011, 0.396, 17.71], [10.53, 7.349, 19.295], [5.453, 1.114, 13.257], [7.776, 3.232, 14.476], [6.225, 8.171, 17.171], [7.08, 5.864, 17.761], [8.993, 6.036, 16.118], [8.507, 8.526, 18.86], [5.558, 5.127, 11.942]]}, "run_times": ["melt and quench of 2 cells with the learned potential PET-MAD, 64 runs (163 atoms): 2,271 to 5,568 s each on 4 vCPUs (AMD EPYC, Intel Xeon).", "r²SCAN relaxation in VASP, 127 runs (163 atoms): 936 to 10,244 s each on 16 vCPUs (AMD EPYC, Intel Xeon).", "HSE06 single point in VASP, 4 runs (163 atoms): 1,462 to 2,427 s each on 16 vCPUs (AMD EPYC, Intel Xeon)."]}